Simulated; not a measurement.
{"formula": "KTl3Sb2Se6", "space_group": "C2/m", "property": "relaxed structure and formation energy", "method": {"name": "r²SCAN+rVV10", "program": "our DFT code"}, "notes": ["The values with spin–orbit coupling rest on a further run, with no atom moved. All the others leave it out. In our tests on six compounds, our DFT code and VASP differed by 0.01 eV per atom on average in the coupling's effect on the formation energy.", "The hull is built from a list of measured and predicted phases of these elements, in the same method. Most of those were relaxed by a learned potential and then loosely by DFT, which in a few left the potential's cell as it was.", "Without spin–orbit coupling, which lowers free atoms of Tl, Pb, Bi and Po, the cohesive energy is too high.", "A label such as Tl1 counts that element's sites, in the structure's order.", "The formation energy is relative to bcc K, hcp Tl, rhombohedral Sb and trigonal Se.", "Our list of phases has no other structure of this formula, so none was compared."], "caution": "Some of these results are doubtful; see the notes after them.", "structure": {"cell": {"a": 18.312, "b": 4.188, "c": 8.97, "beta": 98.57}, "sites": [["K", "2a", 0, 0, 0], ["Tl", "2c", 0, 0, 0.5], ["Tl", "4i", 0.3427, 0, 0.1563], ["Sb", "4i", 0.3315, 0, 0.6555], ["Se", "4i", 0.1516, 0, 0.5763], ["Se", "4i", 0.177, 0, 0.1393], ["Se", "4i", 0.4763, 0, 0.718]], "relaxed_in": "r²SCAN+rVV10", "before_relaxation": {"source": "a calculated one from the Alexandria database", "space_group": "C2/m", "cell": {"a": 18.572, "b": 4.243, "c": 9.149, "beta": 99.11}, "sites": [["K", "2a", 0, 0, 0], ["Tl", "2c", 0, 0, 0.5], ["Tl", "4i", 0.3394, 0, 0.1619], ["Sb", "4i", 0.3321, 0, 0.6561], ["Se", "4i", 0.1558, 0, 0.5723], ["Se", "4i", 0.1739, 0, 0.1398], ["Se", "4i", 0.4785, 0, 0.7147]]}}, "values": {"formation_energy_eV_per_atom": -0.505, "energy_above_hull_meV_per_atom": 24, "cohesive_energy_eV_per_atom": 2.99, "band_gap_eV": 0.18, "gap_is_direct": false, "least_direct_gap_eV": 0.45, "density_g_per_cm3": 6.69, "volume_Å3_per_atom": 28.35, "magnetic_order": "none", "formation_energy_with_spin_orbit_eV_per_atom": -0.478, "band_gap_with_spin_orbit_eV": 0.17, "least_direct_gap_with_spin_orbit_eV": 0.44, "dimensions_of_bonding": 3, "is_polar": false, "nearest_neighbours_Å": {"Sb–Se": 2.63, "Tl–Se": 2.76, "K–Se": 3.26}, "neighbours": {"K": "6 Se (4 at 3.26 and 2 at 3.30 Å)", "Tl1": "6 Se (2 at 2.76 and 4 at 2.94 Å) [TlSe₆ octahedron, angles 86 to 94°]", "Tl2": "6 Se at 3.02 to 3.36 Å [TlSe₆ octahedron, uneven bonds, angles 77 to 105°]", "Sb": "6 Se at 2.63 to 3.26 Å [SbSe₆ octahedron, uneven bonds, angles 87 to 96°]", "Se1": "3 Tl (1 at 2.76 and 2 at 3.17 Å) and 3 Sb (2 at 3.00 and 1 at 3.26 Å)", "Se2": "2 Sb at 2.81 Å, 3 Tl (1 at 3.02 and 2 at 3.36 Å) and 1 K at 3.30 Å", "Se3": "1 Sb at 2.63 Å, 3 Tl (2 at 2.94 and 1 at 3.34 Å) and 2 K at 3.26 Å"}, "shortest_distances_of_other_pairs_Å": {"K–Tl": 3.98}, "lowest_mixture_of_other_formulas": [{"formula": "TlSbSe2", "space_group": "P2_1/m", "share_of_atoms": 0.667, "formation_energy_eV_per_atom": -0.389, "structure_is_from": "the Materials Project"}, {"formula": "KTlSe2", "space_group": "I4/mcm", "share_of_atoms": 0.333, "formation_energy_eV_per_atom": -0.808, "structure_is_from": "the Materials Project"}], "energy_above_that_mixture_meV_per_atom": 24}, "notes_on_the_results": {"notes": ["DFT reaches this structure both by itself and after a learned potential has taken the relaxation's first steps. No distortion of lower symmetry was looked for, except any that an order of spins or orbitals brings, so the crystal may be unstable against one.", "With a gap as narrow as this crystal's, r²SCAN+rVV10 can put the wrong valley lowest, as it does in Ge.", "Through its 6 Se, Tl1 shares edges with 6 Tl and 4 Sb, and corners with 2 Sb. Through its 6 Se, Tl2 shares edges with 6 Tl and 4 Sb, and corners with 5 Sb. Through its 6 Se, Sb shares edges with 6 Tl and 4 Sb, and corners with 6 Tl. That count leaves out K.", "No moments survive from a start with parallel spins.", "The band gap is indirect, from a point near k = (0.93, 0, −0.07) to a point near k = (0.11, 0, 0.21). The least direct gap lies at a point near k = (0.16, 0, 0.15). Here k is in the reciprocal axes of the conventional cell.", "Spin–orbit coupling changes the gap by at most a third, and on average narrows the direct gaps by under a third of the least one, so the bands are taken not to be inverted by it.", "In r²SCAN+rVV10, a gap as narrow as this crystal's is often half the real one, or less."], "on_the_method": {"known_error": "On compounds with a large volume per atom in our tests, it missed measured formation enthalpies by 0.06 eV per atom and volumes by 1.7% on average. Its competing phases and elements may have used any of our builds. Put on one zero, their energies agreed within 0.13 meV per atom in nine of ten, but about one magnetic run in fifty ended in another state."}}, "run_times": {"relaxation_and_ground_state": ["The learned potential PET-MAD, first guess at the structure, which DFT may not use (12 atoms): 13 s on 4 vCPUs (Intel Xeon).", "Our DFT code, r²SCAN+rVV10 single point, 5 runs (12 atoms): from 16 s (36 k-points, light settings) to 29 s (36 k-points, spin-polarised, light settings) on 4 vCPUs (Intel Xeon), summing to 1.9 min.", "Our DFT code, r²SCAN+rVV10 relaxation, 4 runs (12 atoms): from 13 s (24 k-points, 7 steps) to 70 s (80 k-points, 11 steps) on 16 vCPUs (Intel Xeon), summing to 1.9 min.", "Our DFT code, r²SCAN+rVV10 single point with band energies, 3 runs (12 atoms, 80 k-points): from 12 s (bands at 33 k-points) to 25 s (bands at 131 k-points) on 16 vCPUs (Intel Xeon), summing to 50 s.", "Our DFT code, r²SCAN+rVV10+SOC single point with band energies, 2 runs (12 atoms, 36 k-points): 22 s (with a search for the band edges over many further k-points) and 49 s (bands at 14 k-points) on 16 vCPUs (Intel Xeon).", "Together these used 71 vCPU-minutes."]}}